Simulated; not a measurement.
{"formula": "CsGaCl4", "space_group": "Pnma", "property": "surface energy and band edges", "of": {"face": "(0 0 1)", "termination": "Cl, with Cl at 0.15 Å and CsCl2 at 1.05 Å beneath it as cut"}, "method": {"name": "r²SCAN+rVV10 on a slab, with HSE06 for the band edges that are marked so", "program": "dft", "known_error": "In our tests on ten faces, ionisation energies were on average 0.4 eV off in HSE06 and 0.8 in r²SCAN, and up to 1.1 and 1.7 too low (MgO), and seven faces' affinities 0.3 and 0.4 eV off on average, and up to 0.9 and 1.2; the surface energy is untested."}, "notes": ["The band edges are the crystal's own, and leave out the face's states in the gap.", "The cut breaks 9.8 Cs–Cl (3.52 to 3.75 Å) bonds per nm², for the two new faces together.", "The slab is bare and stoichiometric. A learned potential (PET-OMat) chose its cut and starting positions, from which r²SCAN+rVV10 relaxed it, with its middle held. A reconstruction may have been missed.", "The remaining notes are on the crystal's structure and ground state.", "The gap of a halide in r²SCAN+rVV10 is typically 25 to 35% too narrow, by our tests."], "structure": {"cell": {"a": 11.607, "b": 7.006, "c": 9.259}, "sites": [["Cs", "4c", 0.1796, 0.25, 0.1707], ["Ga", "4c", 0.0741, 0.25, 0.6927], ["Cl", "4c", 0.2262, 0.25, 0.555], ["Cl", "4c", 0.4136, 0.25, 0.9283], ["Cl", "8d", 0.0835, 0.0002, 0.8334]], "relaxed_in": "r²SCAN+rVV10", "starting_structure": "a measured one from the Crystallography Open Database", "slab": {"atoms": 72, "thickness_A": 27.8, "surface_cell": {"a": 7.01, "b": 11.61, "gamma": 90.0}}}, "values": {"surface_energy_J_per_m2": 0.14, "ionisation_energy_eV": 8.17, "electron_affinity_eV": 2.94, "ionisation_energy_hse06_eV": 8.8, "electron_affinity_hse06_eV": 2.65, "gap_at_face_eV": 5.03, "filled_surface_states_above_valence_top_eV": 0.21, "tensile_surface_stress_averaged_over_directions_N_per_m": 0.1, "outer_atoms_move_out_from_slab_middle_A": {"Cl": 0.08}}, "ground_state": {"method": "r²SCAN+rVV10", "program": "dft", "energy_above_hull_meV_per_atom": 0, "magnetic_order": "none"}, "run_times": {"this_property": ["The learned potential PET-OMat, first guess at the structure, which DFT may not use (24 atoms): 12 s on 4 vCPUs (AMD EPYC).", "The learned potential PET-OMat, screening and relaxations of candidate slabs, 4 runs (at most 128 atoms): from 75 s (1 face) to 15 min (13 faces) on 16 vCPUs (AMD EPYC), summing to 23 min.", "r²SCAN+rVV10 relaxation in a fixed cell, 6 runs (6 k-points, cell with vacuum): from 19 s (24 atoms, 5 steps) to 75 s (72 atoms, 7 steps) on 16 vCPUs (AMD EPYC), summing to 4.3 min.", "r²SCAN+rVV10 single point, 6 runs (cell with vacuum): from 14 s (24 atoms, 9 k-points) to 32 s (72 atoms, 6 k-points) on 16 vCPUs (AMD EPYC), summing to 2.3 min.", "r²SCAN+rVV10 single point, 5 runs (24 atoms): from 18 s (18 k-points) to 36 s (9 k-points, cell with vacuum) on 4 vCPUs (AMD EPYC), summing to 2.0 min.", "r²SCAN+rVV10 single point with band energies, 2 runs (bands at 14 k-points, cell with vacuum): 70 s (48 atoms, 9 k-points) and 91 s (72 atoms, 6 k-points) on 16 vCPUs (AMD EPYC).", "r²SCAN+rVV10 single point with band energies, 2 runs (24 atoms, bands at 1 k-point): 16 s (8 k-points) and 19 s (12 k-points) on 4 vCPUs (AMD EPYC).", "HSE06 single point (24 atoms, 8 k-points): 16 s on 32 vCPUs (AMD EPYC).", "HSE06 single point, 2 runs (4 k-points, cell with vacuum): 33 s (24 atoms) and 1.7 min (48 atoms) on 16 vCPUs (AMD EPYC).", "Together these used 9.6 vCPU-hours.", "These runs were for 4 cuts of its faces together."]}}